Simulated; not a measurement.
{"formula": "Li4HoEr3S8", "space_group": "R-3m", "property": "effective masses", "method": {"name": "r²SCAN without spin–orbit coupling or phonons, as the bare bands' conductivity masses, averaged over each edge's carriers at 300 K", "program": "Our DFT code and BoltzTraP2 26.3.1", "known_error": "We have no test with 4f electrons in the core, and in our tests against HSE06 with spin–orbit coupling, r²SCAN's mean masses were 8% off for the electrons of 12 semiconductors and 13% off for the holes of nine, which were mostly too light."}, "notes": ["A carrier's mass is the harmonic mean over directions.", "The distance to the next band is the least at one k-point, among the states within 0.1 eV of the edge.", "Real 4f levels, which are left out, can lie within the gap, and then take the place of a band edge.", "The calculated cell is nearly 4 copies of a smaller one. That folds the bands, so the next band can be the same one, brought from another wavevector.", "The remaining notes are on the crystal's structure and ground state.", "Ho and Er are calculated as trivalent, with their 4f electrons held in the core, so those moments and levels are left out. Their PAW files are pslibrary's, regenerated with an added f projector that was set by agreement with VASP.", "The gap in r²SCAN is usually too narrow, but the 4f levels that are left out, above all Pr's and Tb's, can really lie inside a wide gap, and make the real one narrower still."], "values": {"electron_mass_mₑ": 0.49, "electron_masses_by_direction_mₑ": {"in the ab plane": 0.45, "along c": 0.58}, "electron_density_of_states_mass_mₑ": 1.1, "effective_density_of_conduction_states_at_300_K_per_cm3": 3e+19, "distance_to_the_next_conduction_band_eV": 0.0, "hole_mass_mₑ": 0.95, "hole_masses_by_direction_mₑ": {"in the ab plane": 2.1, "along c": 0.45}, "hole_density_of_states_mass_mₑ": 2.8, "effective_density_of_valence_states_at_300_K_per_cm3": 1.2e+20, "distance_to_the_next_valence_band_eV": 0.03}, "structure": {"cell": {"a": 7.738, "c": 18.474}, "sites": [["Li", "3a", 0, 0, 0], ["Li", "9e", 0.5, 0, 0], ["Ho", "3b", 0, 0, 0.5], ["Er", "9d", 0.5, 0, 0.5], ["S", "6c", 0, 0, 0.2492], ["S", "18h", 0.1662, 0.8338, 0.084]], "relaxed_in": "r²SCAN", "starting_structure": "a calculated one from the Alexandria database"}, "ground_state": {"method": "r²SCAN", "program": "our DFT code", "energy_above_hull_meV_per_atom": 0, "magnetic_order_without_4f_moments": "none"}, "notes_on_the_results": {"notes": ["Two bands meet at the conduction bottom, to within 5 meV."]}, "run_times": {"this_property": ["Our DFT code, r²SCAN single point with band energies, 2 runs (16 atoms, 3×3×3 k-mesh): 7 s (bands at 1 k-point) and 14 s (bands at 31 k-points) on 4 vCPUs (Intel Xeon).", "Our DFT code, r²SCAN single point with band energies, 4 runs (16 atoms, 3×3×3 k-mesh): from 7 s (bands at 115 k-points) to 17 s (bands at 320 k-points) on 16 vCPUs (Intel Xeon), summing to 48 s.", "BoltzTraP2, band interpolation and Boltzmann transport (16 atoms, 6 bands, 251 irreducible k-points): 4 s on 4 vCPUs (Intel Xeon).", "Together these used 14 vCPU-minutes."]}}